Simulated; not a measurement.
{"formula": "AuSiAs", "space_group": "R3m", "property": "refractive index and optical absorption", "method": {"name": "r²SCAN by independent particles, moved to HSE06's gap, without excitons, local fields, phonons or spin–orbit coupling", "program": "dft", "known_error": "In our tests on 54 crystals with direct gaps over 1.2 eV, it missed the refractive index measured below the gap by 3% on average, while Abbe numbers were about a quarter too high, and absorption near the edge was often only half the measured."}, "notes": ["The onsets share the error of HSE06's gap. In our tests on 150 semiconductors to which it gave 1 to 4 eV, HSE06 missed the measured gap by 0.3 eV on average, and was up to about 1 eV too narrow in ionic ones.", "Coordinates of k are in the reciprocal axes of the conventional cell.", "The remaining notes are on the crystal's structure and ground state.", "With spin–orbit coupling a gap in r²SCAN is usually too narrow, so it needn't be nearer the real one than the gap without."], "caution": "Some of these results are doubtful; see the notes after them.", "values": {"refractive_index_at_long_wavelengths": 3.27, "electronic_permittivity": 10.7, "refractive_index_at_589_nm": 3.99, "refractive_index_at_589_nm_by_polarisation": {"across c": 3.95, "along c": 4.08}, "birefringence_at_long_wavelengths": 0.289, "birefringence_at_589_nm": 0.134, "abbe_number": null, "onset_of_direct_absorption_at_1_per_μm_eV": 1.97, "onset_above_band_gap_eV": 0.63, "onset_of_direct_absorption_at_10_per_μm_eV": 2.29, "direct_absorption_at_589_nm_per_μm": 6.4, "efficiency_of_an_ideal_solar_cell_0.5_μm_thick_by_direct_absorption_percent": 14.2}, "structure": {"cell": {"a": 3.65, "c": 17.674}, "sites": [["Au", "3a", 0, 0, 0], ["Si", "3a", 0, 0, 0.1309], ["As", "3a", 0, 0, 0.8592]], "relaxed_in": "r²SCAN", "starting_structure": "a guess, made by putting other elements into another crystal's structure, and relaxing or resizing it with learned potentials"}, "ground_state": {"method": "r²SCAN", "program": "dft", "energy_above_hull_meV_per_atom": 74, "magnetic_order": "none"}, "notes_on_the_results": {"notes": ["Every transition is moved up by 0.39 eV, which makes the least direct gap 1.97 eV, as in HSE06. The band gap in HSE06 is 1.33 eV, and without phonons nothing is absorbed between the two.", "The transition across r²SCAN's least direct gap, at a point near k = (0, 0.45, 0.33), is allowed: its Kane energy 2|p|²/m is 3.40 eV, as a mean over polarisations (4.4 across c and 1.3 along c).", "The polarisations' onsets lie close together: their spread, from where one reaches 1 per μm to where all do, is 0.03 eV.", "Up to 9 eV, the mean ε₂, smoothed by 0.1 eV, has a peak of 18 at 4.2 eV.", "Light of 589 nm lies above the direct gap, so the index there is the real part of a complex one, which we haven't tested and which can change fast with the wavelength. The mean index rises by 0.2169 from 656 to 486 nm, for an Abbe number of 13.8, which doesn't count, since the crystal absorbs at or near those wavelengths.", "Sunlight (AM1.5G) offers 35.2 mA/cm² above the band gap of 1.33 eV, of which a film 500 nm thick on a mirror, with no reflection at its front, absorbs 15.2 by direct transitions. With only the radiative loss of a perfect absorber with that gap, a film's efficiency would be 14.2%. With so indirect a gap a real film also absorbs with a phonon's help, as silicon does, and could be far more efficient.", "Spin–orbit coupling, which is left out, narrows the least direct gap by 0.22 eV, and may move the onsets by as much. The absorption at 589 nm could then be much stronger.", "The remaining notes are on the crystal's structure and ground state.", "The crystal lies 74 meV per atom above another structure of this formula, one from our own calculations in space group Cc.", "At its size, the gap in r²SCAN is typically 20 to 40% too narrow, by our tests, and can be under half the real one."]}, "run_times": {"this_property": ["HSE06 single point with band energies (3 atoms, 256 k-points, bands at 4 k-points): 10 s on 16 vCPUs (AMD EPYC).", "r²SCAN single point with independent-particle optics (3 atoms, 256 k-points, 33 bands, k·p interpolation between the k-points): 35 s on 4 vCPUs (Intel Xeon).", "r²SCAN single point with independent-particle optics (3 atoms, 256 k-points, 1 k-point for the optics, 6 empty bands): 9 s on 4 vCPUs (Intel Xeon).", "Together these used 5.6 vCPU-minutes."]}}